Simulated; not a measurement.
{"formula": "La3Ga3Si2", "space_group": "Cmcm", "property": "Bader charges", "method": {"name": "r²SCAN, with Bader's analysis of the density", "program": "our DFT code", "known_error": "In our tests on over 100 crystals, our DFT code's and VASP's mean charges of an element differed by 0.01 e in the median, and by about 0.3 e at most, in perchlorates, where our DFT code's match a calculation with all the electrons."}, "notes": ["Sites are numbered by element in the order of the structure's list, and are given only where an element's atoms differ by 0.05 e or more.", "A Bader charge is not an oxidation state: in a salt it's usually smaller, and in an alloy it also counts how the atoms share the space.", "Our own script averages the atoms' charges, and gives any maximum of the density on a bond between two like atoms of a non-metal or metalloid to those atoms.", "Electrons between the atoms, as in an electride, count as an atom's unless the density has a maximum there."], "values": {"mean_charges_e": {"La": 1.36, "Ga": -0.65, "Si": -1.06}, "charges_of_unlike_sites_e": {"La1": 1.29, "La2": 1.39, "Ga1": -0.76, "Ga2": -0.6}, "mean_basin_volumes_Å3": {"La": 24.5, "Ga": 23.5, "Si": 24.7}}, "structure": {"cell": {"a": 4.144, "b": 11.617, "c": 16.08}, "sites": [["La", "4c", 0, 0.0466, 0.25], ["La", "8f", 0, 0.3448, 0.089], ["Ga", "4c", 0, 0.7755, 0.25], ["Ga", "8f", 0, 0.0647, 0.0586], ["Si", "8f", 0, 0.3612, 0.6199]], "relaxed_in": "r²SCAN", "starting_structure": "a calculated one from the Alexandria database"}, "ground_state": {"method": "r²SCAN", "program": "our DFT code", "energy_above_hull_meV_per_atom": 62, "magnetic_order": "none"}, "run_times": {"this_property": ["Our DFT code, r²SCAN single point with Bader charges (16 atoms, 288 k-points): 14 s on 16 vCPUs (AMD EPYC)."]}}